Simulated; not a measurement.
{"formula": "Na3ThPu2Se6", "space_group": "C2/m", "property": "plasma frequency and Fermi velocity", "method": {"name": "r²SCAN+rVV10", "program": "The DFT code and BoltzTraP2 26.3.1", "known_error": "In our tests on 28 metals, its plasma frequencies missed the measured ones by 13% in the median and were mostly too high, most of all in the magnets Fe and FeSn, at 1.7 and 2.6 times the measured."}, "notes": ["BoltzTraP2 interpolated the bands from 1550 irreducible k-points. The sums over the Fermi surface are at 300 K, without spin–orbit coupling. The plasma frequency is Drude's, unscreened. All electrons are taken to have one mean free path λ, which isn't calculated. Correlations that make electrons heavier are left out.", "In reality an actinide's 5f bands are much changed by spin–orbit coupling and by correlation, which are left out, so these figures are only a rough guide wherever those bands reach the Fermi level.", "These are the figures of the magnetic order that is given, and can change much with that order.", "The remaining notes are on the crystal's structure and ground state.", "A partly filled 5f shell has several states in r²SCAN, and a calculation can end in one that is up to 0.1 eV per atom above the lowest, with another gap and another ranking of the magnetic orders. In our tests, r²SCAN's volumes for metals with moments on plutonium ran from 6% too small to 10% too large.", "The ground state's moments on plutonium are the spins alone, without the orbital moments that spin–orbit coupling brings. The real moments on plutonium, and their order, may be quite different, and in many such metals they vanish.", "r²SCAN+rVV10 can give a metal moments that are too large, or that the real one lacks, and can choose the wrong order."], "caution": "The crystal's structure or ground state is in some doubt; see the notes after the results.", "values": {"plasma_frequency_eV": 0.55, "rms_fermi_velocity_1e5_m_per_s": 0.62, "resistivity_times_mean_free_path_1e-16_ohm_m2": 115, "lowest_plasma_frequency_eV": 0.28, "highest_plasma_frequency_eV": 0.73, "resistivity_times_mean_free_path_along_best_axis_1e-16_ohm_m2": 64.7, "resistivity_times_mean_free_path_along_worst_axis_1e-16_ohm_m2": 430, "spin_polarisation_of_current_percent": 100}, "structure": {"cell": {"a": 7.348, "b": 12.794, "c": 7.272, "beta": 109.82}, "sites": [["Na", "2a", 0, 0, 0], ["Na", "4g", 0, 0.3314, 0], ["Th", "2d", 0, 0.5, 0.5], ["Pu", "4h", 0, 0.1666, 0.5], ["Se", "4i", 0.2501, 0, 0.7386], ["Se", "8j", 0.2439, 0.336, 0.74]], "relaxed_in": "r²SCAN+rVV10", "starting_structure": "a calculated one from the Alexandria database"}, "ground_state": {"method": "r²SCAN+rVV10", "program": "dft", "energy_above_hull_meV_per_atom": 8, "magnetic_order": "ferromagnetic", "kind_of_order_is_decided_in_this_method": false}, "notes_on_the_results": {"notes": ["The plasma frequency is 0.73 eV at 3° from a, 0.54 along b and 0.28 at 3° from the normal to the ab plane, with a root mean square of 0.55.", "The resistivity times λ is 64.7 × 10⁻¹⁶ Ω m² along a, 121 along b and 430 normal to the ab plane, with a harmonic mean of 115.", "The mean plasma frequency is 0.55 eV for the majority spin and 0.00 eV for the minority spin, which add in squares. In these sums the two spins have 0.79 and 0.00 states per eV and atom. With one relaxation time, the current's spin polarisation is 100%, in favour of the majority spin.", "The remaining notes are on the crystal's structure and ground state.", "The magnetic order is undecided, since the lowest states are too close to rank with confidence.", "The ground state's Fermi level lies about 0.1 eV above a gap of about 0.3 eV, with 1 electron between them for every 12 atoms. DFT can miss strong correlation in the 5f bands of plutonium, so the real states at the Fermi level may be quite different."]}, "run_times": {"this_property": ["r²SCAN+rVV10 single point with band energies, 9 runs (12 atoms, 288 k-points, spin-polarised): from 3.2 min to 7.1 min (both of those: bands at 320 k-points) on 16 vCPUs, summing to 49 min.", "BoltzTraP2, band interpolation and Boltzmann transport, 4 runs (12 atoms, 8 bands): from 3 s (88 irreducible k-points) to 11 s (1,550 irreducible k-points) on 4 vCPUs (Intel Xeon), summing to 21 s.", "Together these used 13 vCPU-hours."]}}